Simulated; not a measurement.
{"formula": "BaPd4Ge", "space_group": "C2/m", "property": "electric field gradients and quadrupole couplings", "method": {"name": "r²SCAN", "program": "our DFT code", "known_error": "In our tests on 74 crystals, 83 quadrupole couplings of various elements lay typically 10% from the measured ones, and within 25% four times in five, though small ones can be far off."}, "notes": ["The gradients are for atoms at rest. Vzz is the tensor's principal value of largest size. A coupling is the size of eQVzz/h, for the isotope's tabulated quadrupole moment Q (Stone, IAEA, INDC(NDS)-0833, 2021). A site's number counts its element's sites in the structure's order."], "caution": "Some of these results are doubtful; see the notes after them.", "structure": {"cell": {"a": 10.405, "b": 7.148, "c": 6.785, "beta": 108.78}, "sites": [["Ba", "4i", 0.1682, 0, 0.7833], ["Pd", "4g", 0, 0.2953, 0], ["Pd", "4i", 0.1818, 0, 0.2439], ["Pd", "8j", 0.1182, 0.3052, 0.4359], ["Ge", "4i", 0.4196, 0, 0.249]], "relaxed_in": "r²SCAN", "starting_structure": "a calculated one from the Alexandria database"}, "values": {"sites": {"Ba": {"Vzz_1e21_V_per_m2": -5.37, "asymmetry": 0.72, "Vzz_axis": "at 62° to its shortest bond (to Pd)", "isotope": "137Ba", "quadrupole_coupling_size_MHz": 30.6, "highest_NQR_line_MHz": 16.6}, "Pd1": {"Vzz_1e21_V_per_m2": 6.32, "asymmetry": 0.73, "isotope": "105Pd", "quadrupole_coupling_size_MHz": 101, "highest_NQR_line_MHz": 27.9}, "Pd2": {"Vzz_1e21_V_per_m2": 7.03, "asymmetry": 0.56, "isotope": "105Pd", "quadrupole_coupling_size_MHz": 112, "highest_NQR_line_MHz": 31.9}, "Pd3": {"Vzz_1e21_V_per_m2": 4.98, "asymmetry": 0.63, "isotope": "105Pd", "quadrupole_coupling_size_MHz": 79.5, "highest_NQR_line_MHz": 22.4}, "Ge": {"Vzz_1e21_V_per_m2": 4.62, "asymmetry": 0.86, "isotope": "73Ge", "quadrupole_coupling_size_MHz": 21.9, "highest_NQR_line_MHz": 3.42}}}, "ground_state": {"method": "r²SCAN", "program": "our DFT code", "energy_above_hull_meV_per_atom": 78, "magnetic_order": "none"}, "notes_on_the_results": {"notes": ["The gradient at Pd1, Pd2 and Pd3 is what is left of large parts that cancel. In our repeats of gradients over 0.3 × 10²¹ V/m² that passed our other checks, our DFT code's and VASP's sizes differed by over a quarter at 3 of 36 sites of Pd and 12 of 55 of Pt.", "At Pd1, Pd2, Pd3 and Ge, a coarser mesh of k-points may change the gradient by up to a quarter, or by 0.04 × 10²¹ V/m² where it is small.", "Where the asymmetry is near 1, Vzz's sign and axis say little."]}, "run_times": {"this_property": ["Our DFT code, r²SCAN single point with electric field gradients, 2 runs (12 atoms): 23 s (384 k-points) and 34 s (800 k-points) on 16 vCPUs."]}}